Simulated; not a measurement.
{"formula": "La3Fe2B2N3", "space_group": "I4/mmm", "property": "relaxed structure and formation energy", "method": {"name": "r²SCAN", "program": "dft", "known_error": "On magnetic metals in our tests, it missed measured formation enthalpies by 0.08 eV per atom and volumes by 2% on average. Its competing phases and elements may have used any of our builds. Put on one zero, their energies agreed within 0.13 meV per atom in nine of ten, but about one magnetic run in fifty ended in another state."}, "notes": ["A learned potential took the relaxation's first steps, and DFT finished it. No distortion of lower symmetry was looked for, except any that an order of spins or orbitals brings, so the crystal may be unstable against one.", "The hull is built from a list of measured and predicted phases of these elements, in the same method. Most of those were relaxed by a learned potential and then loosely by DFT, which in a few left the potential's cell as it was.", "In our tests the cohesive energies of 22 transition metals missed by 0.4 eV per atom on average, and a compound carries its elements' errors in proportion.", "The states at the Fermi level are averaged over about 0.1 eV.", "A label such as La1 counts that element's sites, in the structure's order.", "Our list of phases has no other structure of this formula, so none was compared.", "r²SCAN can give a metal moments that are too large, or that the real one lacks, and can choose the wrong order.", "r²SCAN puts the magnetic metals Cr, Fe and Co too low in energy beside many of their compounds, so this crystal's energy above the hull may be too high."], "caution": "Some of these results are doubtful; see the notes after them.", "values": {"formation_energy_eV_per_atom": -1.011, "energy_above_hull_meV_per_atom": 67, "cohesive_energy_eV_per_atom": 5.8, "band_gap_eV": 0.0, "states_at_fermi_level_per_eV_per_atom": 0.27, "unenhanced_sommerfeld_coefficient_mJ_per_K2_per_mol_of_atoms": 0.62, "density_g_per_cm3": 6.82, "volume_Å3_per_atom": 14.42, "magnetic_order": "ferromagnetic", "kind_of_order_is_decided_in_this_method": false, "net_moment_μB_per_formula_unit": 2.96, "dimensions_of_bonding": 3, "is_polar": false, "nearest_neighbours_Å": {"B–N": 1.44, "Fe–B": 2.27, "La–N": 2.58}, "neighbours": {"La1": "6 N (2 at 2.58 and 4 at 2.60 Å) and 12 La (4 at 3.67 and 8 at 3.75 Å) [LaN₆ octahedron]", "La2": "5 N (4 at 2.60 and 1 at 2.71 Å), 4 B at 2.91 Å, 4 Fe at 3.22 Å and 8 La (4 at 3.67 and 4 at 3.75 Å)", "Fe": "4 B at 2.27 Å, 4 Fe at 2.60 Å and 4 La at 3.22 Å [FeB₄ tetrahedron]", "B": "1 N at 1.44 Å and 4 Fe at 2.27 Å", "N1": "6 La (4 at 2.60 and 2 at 2.71 Å)", "N2": "1 B at 1.44 Å and 5 La (1 at 2.58 and 4 at 2.60 Å)"}, "lowest_mixture_of_other_formulas": [{"formula": "La5B2N6", "space_group": "C2/m", "share_of_atoms": 0.557, "formation_energy_eV_per_atom": -1.536, "structure_is_from": "the Materials Project"}, {"formula": "Fe", "share_of_atoms": 0.2}, {"formula": "LaB4", "space_group": "P4/mbm", "share_of_atoms": 0.143, "formation_energy_eV_per_atom": -0.623, "structure_is_from": "the Materials Project"}, {"formula": "La4N3", "space_group": "R-3m", "share_of_atoms": 0.1, "formation_energy_eV_per_atom": -1.336, "structure_is_from": "OQMD"}], "energy_above_that_mixture_meV_per_atom": 67}, "structure": {"cell": {"a": 3.67, "c": 21.417}, "sites": [["La", "2a", 0, 0, 0], ["La", "4e", 0, 0, 0.3735], ["Fe", "4d", 0, 0.5, 0.25], ["B", "4e", 0, 0, 0.1879], ["N", "2b", 0, 0, 0.5], ["N", "4e", 0, 0, 0.1206]], "relaxed_in": "r²SCAN", "before_relaxation": {"source": "a calculated one, made by putting other elements into a structure from the Materials Project or the Crystallography Open Database and relaxing it with the learned potential PET-OMat", "space_group": "I4/mmm", "cell": {"a": 3.675, "c": 21.155}, "sites": [["La", "2a", 0, 0, 0], ["La", "4e", 0, 0, 0.3731], ["Fe", "4d", 0, 0.5, 0.25], ["B", "4e", 0, 0, 0.192], ["N", "2b", 0, 0, 0.5], ["N", "4e", 0, 0, 0.1221]]}}, "notes_on_the_results": {"notes": ["Through its 6 N, La1 shares edges with 12 La, and corners with 4 La (La–N–La 180°). Through its 5 N, La2 shares edges with 8 La, and corners with 5 La (La–N–La 174 to 180°). That count leaves out Fe and B.", "The formation energy is relative to double hcp La, ferromagnetic bcc Fe, α-rhombohedral B and N₂ molecules.", "The magnetic order is undecided, since the lowest states are too close to rank with confidence.", "Its electrons could fill whole bands, but these overlap the next by at least 1.34 eV."]}, "run_times": {"relaxation_and_ground_state": ["r²SCAN single point, 9 runs: from 16 s (10 atoms, 256 k-points, light settings) to 2.0 min (10 atoms, 512 k-points, spin-polarised, light settings) on 4 vCPUs (Intel Xeon), summing to 5.4 min.", "r²SCAN single point, 14 runs (spin-polarised): from 6 s (20 atoms, 128 k-points, light settings) to 33 s (40 atoms, 128 k-points, light settings) on 16 vCPUs, summing to 3.9 min.", "r²SCAN relaxation, 3 runs (spin-polarised): from 19 s (20 atoms, 128 k-points, 6 steps) to 56 s (20 atoms, 160 k-points, 8 steps) on 16 vCPUs, summing to 1.7 min.", "r²SCAN single point (10 atoms, 243 k-points, spin-polarised, light settings): 52 s on 4 vCPUs (Intel Xeon).", "r²SCAN single point with band energies (10 atoms, 784 k-points, bands at 157 k-points, spin-polarised): 17 s on 16 vCPUs (AMD EPYC).", "Together these used 2.0 vCPU-hours."]}}